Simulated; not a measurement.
{"formula": "Ba3MoO6", "space_group": "P2_1/c", "property": "large polarons", "method": {"name": "r²SCAN, by Fröhlich's model and Feynman's solution of it, from the band masses, the Born charges and the vibrations at Γ", "program": "dft", "known_error": "In our tests on six simple semiconductors and halides, the electrons' coupling lay within 20% of the value that follows from measurements in five (listed by Devreese, arXiv:cond-mat/0004497) and was half of it in CuCl (whose measured phonon we took from memory), and holes, edges of d or f bands and compounds of Pb, Bi or Po weren't tested."}, "notes": ["Masses are in electron masses, at the polar phonons' energy from each band edge, and α is the Fröhlich coupling. The model leaves out short-range forces, which can trap a carrier whatever its α.", "Here k is in the reciprocal vectors of the cell that is given.", "The remaining notes are on the crystal's structure and ground state.", "The gap in r²SCAN is typically 20 to 30% too narrow, by our tests."], "values": {"electron_frohlich_coupling": 3.02, "electron_polaron_binding_meV": 184, "electron_polaron_mass_m_e": 1.8, "hole_frohlich_coupling": null, "hole_polaron_binding_meV": null, "hole_polaron_mass_m_e": null, "mean_longitudinal_polar_phonon_meV": 59}, "structure": {"cell": {"a": 6.138, "b": 6.291, "c": 10.621, "beta": 124.56}, "sites": [["Ba", "2a", 0, 0, 0], ["Ba", "4e", 0.259, 0.0399, 0.7477], ["Mo", "2d", 0.5, 0, 0.5], ["O", "4e", 0.2007, 0.0384, 0.2911], ["O", "4e", 0.2896, 0.6749, 0.0413], ["O", "4e", 0.3901, 0.251, 0.0583]], "relaxed_in": "r²SCAN", "starting_structure": "a calculated one from the Alexandria database"}, "ground_state": {"method": "r²SCAN", "program": "dft", "energy_above_hull_meV_per_atom": 23, "magnetic_order": "none"}, "notes_on_the_results": {"notes": ["ε∞ is 4.46 and ε₀ is 33.7, and 1/ε∞ − 1/ε₀, as a mean over directions, is 0.194. The longitudinal polar modes that screen most lie between 23 and 83 meV. One mean stands for them only roughly.", "Electrons, at Γ: the conductivity mass is 0.91, and α uses ⟨√m⟩² = 0.95. Summed over the polar modes, α is 3.02, and with a mean phonon of 58 meV the length √(ħ/2mω) is 8.3 Å. The polaron is bound by 184 meV, and its mass is 1.8. Another valley at the zone-boundary point k = (0.5, 0.5, −0.5), 0.05 eV further from the gap, is left out.", "Holes, at a point near k = (0.07, 0.43, −0.44): the conductivity mass is 5.0, and α uses ⟨√m⟩² = 5.6, over 2 bands. Summed over the polar modes, α is 7.30, and with a mean phonon of 59 meV the length √(ħ/2mω) is 3.4 Å. The polaron is bound by 503 meV, and its mass is 120. The bands' mixing, which is left out, would make the polaron heavier. By direction and band, the masses run from about 1.7 to 12 or more, so one mass stands for them only roughly. The polaron's binding and mass are unsure, since so strongly coupled a carrier may well trap itself and hop, which a large polaron's model doesn't describe. None of these numbers for the holes counts as a value, since in r²SCAN another valley at a point near k = (0.48, 0.12, −0.93), or a flat stretch of the band, lies within 0.05 eV of their edge, and the model leaves that out."]}, "run_times": {"this_property": ["r²SCAN DFPT Γ-point phonons, permittivity and Born charges with their ground state (20 atoms, 48 k-points, further k-points of its own for the field's response): 3.9 min on 4 vCPUs (Intel Xeon 6975P-C).", "r²SCAN single point with band energies, 6 runs (20 atoms, 36 k-points): from 7 s (bands at 20 k-points) to 29 s (bands at 393 k-points) on 16 vCPUs (AMD EPYC), summing to 79 s.", "r²SCAN single point with band energies, 3 runs (20 atoms, 36 k-points): from 13 s (bands at 5 k-points) to 18 s (bands at 15 k-points) on 4 vCPUs (AMD EPYC), summing to 45 s.", "Together these used 40 vCPU-minutes."]}}